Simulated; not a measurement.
{"formula": "CoZn5", "space_group": "Cm", "property": "magnetic ground state among collinear orders", "method": {"name": "r²SCAN", "program": "dft", "known_error": "On metals of V to Ni other than oxides and halides in our tests, it told rightly whether a magnet has a net moment or is an antiferromagnet in 82 of 96, made strong magnets' net moments 14% too large on average, and gave moments to 13 of 22 that have no magnetic order. Its competing phases and elements may have used any of our builds. Put on one zero, their energies agreed within 0.13 meV per atom in nine of ten, but about one magnetic run in fifty ended in another state."}, "notes": ["The moments are spins alone, and a site's is that within a sphere whose radius is about 0.4 of its atom's shortest bond.", "r²SCAN puts the magnetic metals Cr, Fe and Co too low in energy beside many of their compounds, so one that has been made can seem unstable, most of all where that element is among its competing phases.", "Plain r²SCAN's moments in the antiferromagnetic metals that we tested were about right where the measured ones are large, but 1 to 2 μB too high where those are about 2 μB or less. Plain r²SCAN also gives moments, small or large, to many metals that have no magnetic order."], "caution": "Some of these results are doubtful; see the notes after them.", "values": {"magnetic_order": "antiferromagnetic", "kind_of_order_is_decided_in_this_method": false, "net_moment_μB_per_formula_unit": 0.0, "site_moments_μB": {"Co": [1.64, -1.64]}, "list_of_orders": [{"order": "spins opposed in none of the Co–Co pairs at 2.66 Å, all at 5.05 Å, all at 6.30 Å and none at 6.32 Å", "energy_meV_per_magnetic_atom": -2.7}, {"order": "the ground state's order (spins opposed in none of the Co–Co pairs at 2.66 Å, none at 5.05 Å, none at 6.30 Å and all at 6.32 Å)", "energy_meV_per_magnetic_atom": -2.4}, {"order": "spins opposed in none of the Co–Co pairs at 2.66 Å, none at 5.05 Å, none at 6.30 Å and half at 6.32 Å", "energy_meV_per_magnetic_atom": -1.2}, {"order": "parallel spins", "energy_meV_per_magnetic_atom": 0}, {"order": "spins opposed in all of the Co–Co pairs at 2.66 Å, half at 5.05 Å, half at 6.30 Å and all at 6.32 Å", "energy_meV_per_magnetic_atom": 99}]}, "structure": {"cell": {"a": 9.754, "b": 2.628, "c": 6.365, "beta": 103.86}, "sites": [["Co", "2a", 0, 0, 0], ["Zn", "2a", 0.0596, 0, 0.6256], ["Zn", "2a", 0.3394, 0, 0.6788], ["Zn", "2a", 0.3964, 0, 0.2768], ["Zn", "2a", 0.6658, 0, 0.3324], ["Zn", "2a", 0.7233, 0, 0.9561]], "relaxed_in": "r²SCAN", "starting_structure": "a calculated one from the Alexandria database"}, "ground_state": {"method": "r²SCAN", "program": "dft", "energy_above_hull_meV_per_atom": 62}, "notes_on_the_results": {"notes": ["By their coarse meshes of k-points, the list's energies can be several meV off.", "The magnetic order is undecided, since the lowest states are too close to rank with confidence. One of them has a net moment of 1.5 μB per formula unit, and the values are for another. Spins are parallel out to 6.27 Å, and opposed in all of the Co–Co pairs at 6.37 Å and in all at 6.89 Å. The spins form alternating (001) layers, 6.2 Å apart.", "This is the lowest state found from 12 collinear starts. The list's distances and energies, per Co, are from rougher runs with fewer k-points, on the structure relaxed from parallel spins. With the two compared states relaxed and with the full k-points, this state lies 3.9 meV per Co below parallel spins. The order that is lowest in the list has no final run to set against this one, so the pattern of the opposed spins is in doubt. The list leaves out further states, from +0.8 up."]}}